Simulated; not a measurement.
{"formula": "RbBaVF6", "space_group": "P3m1", "property": "Bader charges", "method": {"name": "r²SCAN+U (U = 1 eV on V), with Bader's analysis of the density", "program": "our DFT code", "known_error": "In our tests on over 100 crystals, our DFT code's and VASP's mean charges of an element differed by 0.01 e in the median, and by about 0.3 e at most, in perchlorates, where our DFT code's match a calculation with all the electrons."}, "notes": ["A Bader charge is not an oxidation state: in a salt it's usually smaller, and in an alloy it also counts how the atoms share the space.", "Our own script averages the atoms' charges, and gives any maximum of the density on a bond between two like atoms of a non-metal or metalloid to those atoms.", "The remaining notes are on the crystal's structure and ground state.", "In our tests on five chlorides and bromides, the gap in r²SCAN with a U was up to 1.5 eV too narrow. We have tested no fluoride, whose gap may be several eV too narrow.", "r²SCAN+U can choose the wrong magnetic order, or give one to a crystal that really has none."], "caution": "The crystal's structure or ground state is in some doubt; see the notes after the results.", "structure": {"cell": {"a": 5.797, "c": 4.589}, "sites": [["Rb", "1a", 0, 0, 0], ["Ba", "1b", "1/3", "2/3", 0.4377], ["V", "1c", "2/3", "1/3", 0.7346], ["F", "3d", 0.4987, 0.5013, 0.9496], ["F", "3d", 0.8258, 0.1742, 0.4943]], "relaxed_in": "r²SCAN+U (U = 1 eV on V)", "starting_structure": "a calculated one from the Alexandria database"}, "values": {"mean_charges_e": {"Rb": 0.9, "Ba": 1.76, "V": 2.1, "F": -0.79}, "mean_basin_volumes_Å3": {"Rb": 21.4, "Ba": 23.1, "V": 7.7, "F": 13.6}}, "ground_state": {"method": "r²SCAN+U", "program": "our DFT code", "energy_above_hull_meV_per_atom": 0, "magnetic_order": "ferromagnetic", "kind_of_order_is_decided_in_this_method": false}, "notes_on_the_results": {"notes": ["The remaining notes are on the crystal's structure and ground state.", "The magnetic order is undecided, since the lowest states are too close to rank with confidence."]}, "run_times": {"this_property": ["Our DFT code, r²SCAN+U single point with Bader charges (9 atoms, 384 k-points, spin-polarised): 52 s on 4 vCPUs (Intel Xeon)."]}}